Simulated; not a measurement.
{"series": "TiBr4* + H* → TiBr3* + HBr* on C54-TiSi₂(111)", "what_changes": "the layer that covers the face", "about": "These values are gathered from the members' own records, and the series may have further members that aren't given here. A pair of members is compared in the methods that have both. The methods disagree on it if two put it in opposite orders, each by more than any stated margin, and it's otherwise too close to tell if one is within that margin. Signs are counted likewise. A percentage is null where the mean size is within the margin. Agreement between methods doesn't show that they're right.", "quantities": [{"quantity": "the top above the reactants, in eV", "methods_and_checks": ["Plane-wave PAW DFT. rev-vdW-DF2 made the structures and vibrations, from starts that learned potentials proposed, and r²SCAN+rVV10, optB88-vdW and RPBE are single points on those structures. optB88-vdW is close kin to rev-vdW-DF2, so their agreement shows little. RPBE has no dispersion, so it binds large fragments too weakly, to the slab and to each other. A star marks what is adsorbed. Energies are electronic, with no zero-point energy unless they say so. PET-MAD ran with D3 dispersion. A covered cell keeps its whole layer, and no barrier to getting through that is counted. Against 15 barriers of small molecules on Ru, Rh, Ir and NiAl, derived from measurements (three are those of functionals that match molecular beams, one of them RPBE), the mean absolute error was 0.41 eV (46% of the mean size) in rev-vdW-DF2, 0.50 (55%) in r²SCAN+rVV10, 0.35 (39%) in optB88-vdW and 0.16 (18%) in RPBE. On average rev-vdW-DF2 put the 7 from the gas 0.56 eV (77%) too low, the 5 splittings on the surface 0.29 eV (31%) too low and the 3 recombinations 0.28 eV (22%) too high. In rev-vdW-DF2, 29 differences between them of over 0.2 eV (0.87 on average) were 58% off, and 86% had the right sign. So rev-vdW-DF2 missed our pass mark (0.2 eV and 25%, with differences under 50% off and 85% right in sign). RPBE met it. Trends between faces are barely tested. No measured case had a halogen, a precursor or a large ligand, or was on Mo or a silicide. That check is of clean faces. Among spectators only two values were checked, water's binding among O on Ru and CO's barrier to burning among O on Rh (with 0.44 of a layer, against the measured 0.5), and the mean absolute error was 0.18 eV (20% of the mean size) in rev-vdW-DF2, 0.33 (37%) in r²SCAN+rVV10, 0.18 (21%) in optB88-vdW and 0.27 (30%) in RPBE. These are too few for a pass."], "members": [{"member": "none", "rev-vdW-DF2": 1.26, "r²SCAN+rVV10": 1.32, "optB88-vdW": 1.23, "RPBE": 1.03}, {"member": "H*, 24 in the cell, or 17.6 a nm²", "note": "On the lowest proposed path DFT couldn't converge this step's saddle, so the barrier is only an estimate, which may be too high or too low. Its own record lists doubts. ", "rev-vdW-DF2": 2.22, "r²SCAN+rVV10": 2.48, "optB88-vdW": 2.37, "RPBE": 2.68}], "agreement": {"margin": 0.05, "all methods but RPBE": {"on_each_member's_sign": {"agree": 2, "disagree": 0}, "on_each_pair's_order": {"agree": 1, "disagree": 0}}, "all methods": {"on_each_member's_sign": {"agree": 2, "disagree": 0}, "on_each_pair's_order": {"agree": 1, "disagree": 0}}, "r²SCAN+rVV10 against rev-vdW-DF2": {"on_each_member's_sign": {"agree": 2, "disagree": 0}, "on_each_pair's_order": {"agree": 1, "disagree": 0}, "mean_difference": 0.16, "mean_absolute_difference_as_percent_of_the_mean_size": 9.2, "mean_absolute_difference_in_changes_between_members_as_percent_of_their_mean_size": 20.8}, "optB88-vdW against rev-vdW-DF2": {"on_each_member's_sign": {"agree": 2, "disagree": 0}, "on_each_pair's_order": {"agree": 1, "disagree": 0}, "mean_difference": 0.06, "mean_absolute_difference_as_percent_of_the_mean_size": 5.2, "mean_absolute_difference_in_changes_between_members_as_percent_of_their_mean_size": 18.7}, "RPBE against rev-vdW-DF2": {"on_each_member's_sign": {"agree": 2, "disagree": 0}, "on_each_pair's_order": {"agree": 1, "disagree": 0}, "mean_difference": 0.115, "mean_absolute_difference_as_percent_of_the_mean_size": 19.8, "mean_absolute_difference_in_changes_between_members_as_percent_of_their_mean_size": 71.9}}}]}